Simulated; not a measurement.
{"formula": "NbIr5", "space_group": "Cmmm", "property": "band gap", "method": {"name": "HSE06, without phonons or spin–orbit coupling", "program": "dft", "known_error": "In our tests HSE06 closed several narrow gaps, of up to 0.3 eV, and an optical one of 0.75 eV. A zero can also be false where the real crystal has a lower symmetry."}, "structure": {"cell": {"a": 3.884, "b": 11.642, "c": 3.89}, "sites": [["Nb", "2a", 0, 0, 0], ["Ir", "2c", 0.5, 0, 0.5], ["Ir", "4i", 0, 0.3377, 0], ["Ir", "4j", 0, 0.1686, 0.5]], "relaxed_in": "r²SCAN", "starting_structure": "a calculated one from the Alexandria database"}, "values": {"band_gap_eV": 0.0, "band_gap_with_spin_orbit_eV": null}, "ground_state": {"method": "r²SCAN", "program": "dft", "energy_above_hull_meV_per_atom": 40, "band_gap_eV": 0.0, "band_gap_with_spin_orbit_eV": 0.0, "magnetic_order": "none"}, "notes_on_the_results": {"notes": ["HSE06 with spin–orbit coupling wasn't run, since so plain a metal would have no gap with it either."]}, "run_times": {"this_property": ["HSE06 single point with band energies (6 atoms, 300 k-points, bands at 8 k-points): 22 s on 16 vCPUs (AMD EPYC)."]}}